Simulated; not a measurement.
{"formula": "NaBa3Y3Si6O20", "space_group": "Ama2", "property": "orbital make-up of the electronic states", "method": {"name": "r²SCAN, with Löwdin's projections of the states", "program": "our DFT code", "known_error": "In our tests on 61 crystals, our DFT code and VASP agreed within 0.05 eV on a centre and 1 point on a share nine times in ten, but another choice of orbitals often changes a share by 10 to 60% of itself, and typically moves a centre by 0.1 eV, or by 0.3 for an early metal's d and 0.7 for a metal's p."}, "notes": ["Our DFT code projects the states on free atoms' orbitals, made orthogonal by Löwdin's method, and our own script averages over energy, so counts and shares are approximate.", "A shell's centre is the mean energy of the middle 80% of its filled states, over all its element's atoms, and its marks are the means around their 10% and 90% points. Its count includes its share of the bonds, so a formally empty shell has one too.", "What a shell has below the lowest energy that is counted, as in the 2s bands of N, O and F, is left out, so its count can be short.", "Energies are from the valence-band top, and states are counted down to −12 eV, or −17 for Ba 5p. A shell may have gaps between its marks, so its centre is a mean and needn't be a level. Weight in a distant band can pull a mark far out, and the centre too.", "The shares of the highest filled and the lowest empty state are means over any states that are degenerate with them. Those within 0.3 eV can differ, since a flatter band nearby can outweigh that state.", "The empty d shell of Ba is projected on for the shares, and not for the counts.", "The d shells of Ba and Y are wide enough to take in part of the neighbours' states, so their weight in the filled states can be too high.", "These states are calculated without spin–orbit coupling, which would split Ba 5p.", "The remaining notes are on the crystal's structure and ground state.", "The gap in r²SCAN is typically 20 to 30% too narrow, by our tests."], "caution": "Some of these results are doubtful; see the notes after them.", "structure": {"cell": {"a": 14.692, "b": 23.703, "c": 5.516}, "sites": [["Na", "4b", 0.25, 0.1113, -0.003], ["Ba", "4b", 0.25, 0.4199, 0.0658], ["Ba", "8c", 0.1135, 0.2567, 0.0655], ["Y", "4a", 0, 0, 0.6379], ["Y", "8c", 0.0305, 0.3905, 0.6417], ["Si", "4b", 0.25, 0.1894, 0.5463], ["Si", "4b", 0.25, 0.3214, 0.5949], ["Si", "8c", 0.0565, 0.1495, 0.6019], ["Si", "8c", 0.1384, 0.0003, 0.0762], ["O", "4b", 0.25, 0.0118, 0.0765], ["O", "4b", 0.25, 0.1895, 0.2596], ["O", "4b", 0.25, 0.2524, 0.6741], ["O", "4b", 0.25, 0.3235, 0.304], ["O", "8c", 0.0009, 0.3299, 0.3355], ["O", "8c", 0.0309, 0.1879, 0.3674], ["O", "8c", 0.0351, 0.0866, 0.5076], ["O", "8c", 0.0869, 0.0568, 0.9928], ["O", "8c", 0.1066, 0.4738, 0.8332], ["O", "8c", 0.1122, 0.4522, 0.3743], ["O", "8c", 0.1614, 0.3472, 0.732], ["O", "8c", 0.1646, 0.1575, 0.6779]], "relaxed_in": "r²SCAN", "starting_structure": "a calculated one from the Materials Project"}, "values": {"filled_shells": {"Ba 5p": {"electrons_per_atom": 5.9, "centre_eV": -9.96, "lower_mark_eV": -10.1, "upper_mark_eV": -8.9}, "Y 4d": {"electrons_per_atom": 1.1, "centre_eV": -2.38, "lower_mark_eV": -4.4, "upper_mark_eV": -0.7}, "Si 3p": {"electrons_per_atom": 0.9, "centre_eV": -3.75, "lower_mark_eV": -6.6, "upper_mark_eV": -1.7}, "O 2p": {"electrons_per_atom": 5.2, "centre_eV": -2.03, "lower_mark_eV": -4.9, "upper_mark_eV": -0.3}}, "shares_within_0.3_eV_of_the_valence_band_top_percent": {"O 2p": 95, "Y 4d": 1, "Ba 5d": 1, "the rest": 2}, "shares_within_0.3_eV_of_the_conduction_band_bottom_percent": {"Ba 5d": 7, "O 2p": 4, "Y 4d": 2, "Si 3p": 2, "the rest": 86}, "shares_of_the_highest_filled_state_percent": {"O 2p": 96, "Ba 5d": 1, "the rest": 2}, "shares_of_the_lowest_empty_state_percent": {"Ba 5d": 4, "O 2p": 2, "Y 4d": 1, "Si 3p": 1, "the rest": 92}}, "ground_state": {"method": "r²SCAN", "program": "our DFT code", "energy_above_hull_meV_per_atom": 0, "magnetic_order": "none"}, "notes_on_the_results": {"notes": ["The highest energy at which Ba 5p holds most of the states is −9.78 eV, and the next band begins 1.50 eV above that.", "The rest of the states lies in shells that aren't named, such as most elements' outer s, or in no orbital, as between the atoms. At the conduction-band bottom it is so large that the named shells are a poor description. Most metals' empty p shells aren't projected on, so their neighbours' counts and shares take in part of that weight."]}, "run_times": {"this_property": ["Our DFT code, r²SCAN single point with density of states, 2 runs (66 atoms, 75 k-points, 484-point k-mesh for the density of states): 14 to 15 min each on 16 vCPUs (AMD EPYC).", "Of these, the runs added for the analysis of the shells (methods run: r²SCAN) used 3.6 vCPU-hours.", "Of these, the runs added for the analysis of the band edges (methods run: r²SCAN) used 4.0 vCPU-hours.", "A calculation may also rest on runs that weren't added for it."]}}